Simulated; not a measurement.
{"formula": "PbVO2(SeO3)F", "space_group": "Pbca", "property": "relaxed structure and ground state", "method": {"name": "PBEsol", "program": "dft", "in_general": "The crystal is relaxed with density functional theory in a plane-wave PAW code, using PBEsol, a GGA functional, with spin. DFT starts from a learned potential's guess (PET-MAD or PET-OMat) where that lies near the starting structure, and from the starting structure too where the guess goes far. A few collinear magnetic orders are tried wherever a moment survives, and the relaxation keeps the starting symmetry unless such an order lowers it. All this is at 0 K, for perfectly ordered crystals, without zero-point energy, spin–orbit coupling, a Hubbard U or long-range dispersion forces.", "caveats": ["Spin–orbit coupling, which is left out, may narrow this gap. In our tests on 186 insulators with lead, pooled over methods from PBE and r²SCAN to hybrids and G₀W₀, it took 0.3 eV off the gap in the median, and up to 1.4."]}, "values": {"volume_Å3_per_atom": 14.29, "density_g_per_cm3": 5.63, "formation_energy_eV_per_atom": -1.751, "band_gap_eV": 2.68, "least_direct_gap_eV": 2.7, "magnetic_order": "none"}, "structure": {"cell": {"a": 8.156, "b": 12.877, "c": 9.797}, "sites": [["Pb", "8c", 0.1467, 0.1754, 0.2395], ["V", "8c", 0.0826, 0.5967, 0.9499], ["Se", "8c", 0.1741, 0.59, 0.5542], ["O", "8c", 0.0466, 0.0178, 0.3743], ["O", "8c", 0.1318, 0.609, 0.3883], ["O", "8c", 0.1359, 0.1533, 0.5687], ["O", "8c", 0.1789, 0.6667, 0.8375], ["O", "8c", 0.2325, 0.0415, 0.0574], ["F", "8c", 0.0979, 0.7038, 0.0996]], "relaxed_in": "PBEsol", "starting_structure": "a measured one from the Crystallography Open Database", "before_relaxation": {"space_group": "Pbca", "cell": {"a": 8.147, "b": 13.026, "c": 9.812}, "sites": [["Pb", "8c", 0.142, 0.1733, 0.2343], ["V", "8c", 0.0827, 0.5972, 0.9502], ["Se", "8c", 0.1724, 0.5891, 0.55], ["O", "8c", 0.0449, 0.0155, 0.3717], ["O", "8c", 0.1336, 0.6076, 0.3845], ["O", "8c", 0.1411, 0.152, 0.5681], ["O", "8c", 0.1766, 0.6664, 0.8364], ["O", "8c", 0.2279, 0.04, 0.054], ["F", "8c", 0.0977, 0.7014, 0.0997]]}}, "measured": ["Measured at an unlisted temperature: a = 8.147 Å, b = 13.026 Å and c = 9.812 Å (Cao et al., Inorganic Chemistry, 2014; COD 4340647). The relaxed volume is 1.2% smaller. In the measured cell, the relaxed fractional coordinates put every atom within 0.07 Å of its measured place."], "notes_on_the_results": {"notes": ["Relaxed PbVO₂(SeO₃)F: space group Pbca, 72 atoms in the primitive cell, 14.29 Å³ per atom, 5.63 g/cm³", "Neighbours: Pb has 6 O at 2.47 to 2.77 Å and 2 F at 2.52 and 2.57 Å [1 more O at 3.24 Å]. V has 5 O (2 at 1.63 to 1.68, 2 at 1.93 to 1.97 and 1 at 2.26 Å, the nearest two 106° apart) and 1 F at 2.02 Å [VO₅F octahedron, uneven bonds, angles 77 to 106°]. Se has 3 O (1 at 1.68 and 2 at 1.76 Å) [SeO₃ trigonal pyramid]. O1 has 2 V at 1.68 and 2.26 Å (98° apart) and 1 Pb at 2.55 Å. O2 has 1 Se at 1.68 Å and 2 Pb at 2.47 and 2.73 Å. O3 and O5 have 1 Se at 1.76 Å, 1 V at 1.93 to 1.97 Å (Se–O–V 123 to 129°) and 1 Pb at 2.58 to 2.77 Å. O4 has 1 V at 1.63 Å and 1 Pb at 2.66 Å (V–O–Pb 158°). F has 1 V at 2.02 Å and 2 Pb at 2.52 and 2.57 Å. The shortest V–V distance is 3.00 Å and Pb–V 3.71 Å.", "Formation energy: −1.751 eV per atom, from fcc Pb (space group Fm-3m), bcc V (space group Im-3m), trigonal Se (space group P3_121), O₂ molecules and F₂ molecules.", "Magnetism: no moments survive from a start with parallel spins.", "Band gap (PBEsol): 2.68 eV, indirect, from Γ to a point near k = (0, 0, 0.39). At their nearest, the two edges' k-points lie 0.25 Å⁻¹ apart. The least direct gap is 2.70 eV, at Γ. Spin–orbit coupling, which is left out, may narrow this gap. In our tests on 186 insulators with lead, pooled over methods from PBE and r²SCAN to hybrids and G₀W₀, it took 0.3 eV off the gap in the median, and up to 1.4. Here k is in the reciprocal axes of the conventional cell."]}, "run_times": {"this_calculation": ["The learned potential PET-OMat, first guess at the structure, which DFT may not use (72 atoms): 13 s on 4 vCPUs (Intel Xeon).", "PBEsol single point (72 atoms, 12 k-points, spin-polarised): 27 s on 16 vCPUs (Intel Xeon).", "PBEsol relaxation, 2 runs (72 atoms): 55 s (12 k-points, 9 steps) and 56 s (54 k-points, 2 steps) on 16 vCPUs (Intel Xeon).", "PBEsol single point with band energies, 2 runs (72 atoms, 12 k-points): 42 s (bands at 15 k-points) and 65 s (bands at 48 k-points) on 16 vCPUs (Intel Xeon).", "Together these used 66 vCPU-minutes."]}}